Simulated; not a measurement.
{"formula": "Fe0.5La0.5Pd3", "space_group": "Pm-3m", "property": "random alloy", "of": {"alloy": "Fe1-xLaxPd3", "x": 0.5}, "method": {"name": "r²SCAN on a special quasirandom cell of 64 atoms, at 0 K and without the entropy of mixing", "program": "The DFT code, and icet 4.0 for the arrangement", "known_error": "We have no test on such alloys, and in our tests on eight alloys of two metals, the mixing energy missed the measured or fitted one by 17 meV per atom on average, and by 48 in Cu–Au."}, "notes": ["In our tests on metals, r²SCAN made strong magnets' moments 14% too large on average, and gave moments to many that have no magnetic order, which can also shift a mixing energy.", "The distances are means over each shared site's 12 nearest atoms.", "r²SCAN puts the magnetic metals Cr, Fe and Co too low in energy beside many of their compounds, so one that has been made can seem unstable, most of all where that element is among its competing phases. In our tests, the formation energies of CoSb, Co₂P, Zr₂Co, HfCo₂, FeGe, FeSi and Cr₃Si lay about 0.1 to 0.2 eV per atom above measured ones, but those of Pt's alloys with Cr or Fe (CrPt₃, FePt, FePt₃ and Fe₃Pt) lay about as far below."], "structure": {"cell": {"a": 4.044}, "sites": [[{"Fe": 0.5, "La": 0.5}, "1a", 0, 0, 0], ["Pd", "3c", 0, 0.5, 0.5]], "relaxed_in": "r²SCAN", "starting_structure": "one between the relaxed FePd3 and LaPd3, both begun in the structure of FePd3, which is a calculated one from the Materials Project"}, "values": {"mixing_energy_meV_per_atom": 53.1, "interaction_parameter_eV_per_shared_site": 0.849, "formation_energy_eV_per_atom": -0.435, "net_spin_moment_μB_per_atom": 0.54, "mean_sizes_of_spin_moments_in_atomic_spheres_μB": {"Fe": 3.66, "Pd": 0.14}, "density_g_per_cm3": 10.47, "volume_Å3_per_atom": 16.52, "volume_above_vegards_law_percent": 0.9, "mean_nearest_neighbour_distances_Å": {"Fe–Pd": 2.78, "La–Pd": 2.94}}, "ground_state": {"method": "r²SCAN", "program": "dft", "energy_above_hull_meV_per_atom": 53}, "notes_on_the_results": {"notes": ["The mixing energy takes the end members on the cell's own k-points, and would be 53.0 meV per atom with them on their usual meshes. In our tests on small cells of metals, the k-points left errors of up to 4 meV per atom in the mixing energy.", "The cell's spins were started in the ferromagnetic order that was found for FePd3. No other start was tried, so a lower state may exist, and a real alloy's spins may be disordered. The mixing energy is taken from each end member's own lowest state, which for LaPd3 has no moments.", "The structure is the supercell's average, in FePd3's symmetry, and the atoms lie up to 0.20 Å from its sites. A learned potential took the relaxation's first steps, and DFT finished it.", "The formation energy is relative to ferromagnetic bcc Fe, double hcp La and fcc Pd (ferromagnetic in r²SCAN, unlike the real metal; the moments lower that metal by about 10 meV per Pd atom)."]}, "run_times": {"this_property": ["r²SCAN single point, 10 runs: from 3 s (4 atoms, 256 k-points, spin-polarised) to 41 s (16 atoms, 256 k-points, spin-polarised, light settings) on 4 vCPUs, summing to 2.1 min.", "r²SCAN relaxation, 3 runs (spin-polarised, 5 steps): from 14 s (4 atoms, 686 k-points) to 55 s (4 atoms, 3,456 k-points) on 4 vCPUs, summing to 97 s.", "r²SCAN single point (4 atoms, 686 k-points, spin-polarised, light settings): 8 s on 4 vCPUs (AMD EPYC).", "r²SCAN single point with band energies (4 atoms, 3,456 k-points, bands at 140 k-points, spin-polarised): 20 s on 4 vCPUs (Intel Xeon Platinum 8375C).", "The learned potential PET-MAD, first guess at the structure, which DFT may not use (4 atoms): 12 s on 4 vCPUs (AMD EPYC).", "r²SCAN single point, 6 runs (4 atoms): from 4 s (686 k-points, light settings) to 7 s (2,000 k-points, spin-polarised) on 4 vCPUs (AMD EPYC), summing to 31 s.", "r²SCAN single point (64 atoms, 5×5×5 k-mesh, spin-polarised): 15 min on 32 vCPUs (Intel Xeon).", "r²SCAN relaxation, 2 runs (4 atoms, 4 steps): 4 s (500 k-points) and 11 s (2,916 k-points) on 4 vCPUs (AMD EPYC).", "r²SCAN relaxation (64 atoms, 48 k-points, spin-polarised, 4 steps): 8.0 min on 16 vCPUs (AMD EPYC).", "r²SCAN single point with band energies (4 atoms, 686 k-points, bands at 118 k-points): 7 s on 4 vCPUs (AMD EPYC).", "The learned potential PET-OMat, relaxations of the shaken end members, with the choice of their supercell (64 atoms): 21 s on 4 vCPUs (AMD EPYC).", "icet and the learned potential PET-OMat, search for a special quasirandom structure, and its relaxation to start DFT from (64 atoms): 32 s on 4 vCPUs (AMD EPYC).", "Together these used 11 vCPU-hours.", "Its runs, timed or not, include those on its pure end members."]}}